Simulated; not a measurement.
{"formula": "K2Cd3Te4", "space_group": "Pnma", "property": "spin–orbit splittings at the band edges", "method": {"name": "r²SCAN with spin–orbit coupling", "program": "dft", "known_error": "In our tests on 11 semiconductors with no atom heavier than tellurium, r²SCAN's split-off energies were typically 5% under the measured ones (in Carrier and Wei, arXiv:cond-mat/0403409), while its gaps are usually too narrow, and its spin splittings have had only one test against measurement (Sakano et al., arXiv:1205.3005)."}, "notes": ["The bands, and so the gap, were made self-consistent with spin–orbit coupling, with no atom moved.", "The crystal has an inversion, which with time reversal keeps every level twofold, so no band's spins are split.", "The remaining notes are on the crystal's structure and ground state.", "The gap in r²SCAN+rVV10 is typically 20 to 30% too narrow, by our tests.", "With spin–orbit coupling a gap in r²SCAN+rVV10 is usually too narrow, so it needn't be nearer the real one than the gap without."], "caution": "Some of these results are doubtful; see the notes after them.", "structure": {"cell": {"a": 15.122, "b": 11.254, "c": 7.33}, "sites": [["K", "4a", 0, 0, 0], ["K", "4c", 0.0335, 0.25, 0.4758], ["Cd", "4c", 0.2985, 0.25, 0.7272], ["Cd", "8d", 0.2436, 0.0969, 0.1567], ["Te", "4c", 0.1346, 0.25, 0.9178], ["Te", "4c", 0.3571, 0.25, 0.3666], ["Te", "8d", 0.1315, 0.5306, 0.3872]], "relaxed_in": "r²SCAN+rVV10", "starting_structure": "a calculated one from the Materials Project"}, "values": {"r²SCAN_gap_without_the_coupling_eV": 2.08, "r²SCAN_gap_with_the_coupling_eV": 1.86, "valence_top_at": "Γ", "conduction_bottom_at": "Γ", "valence_spin_splitting_meV": 0, "valence_spin_splitting_coefficient_α_eV_Å": 0, "conduction_spin_splitting_meV": 0, "conduction_spin_splitting_coefficient_α_eV_Å": 0}, "measured": ["Measured on K2Cd3Te4 (phase not stated): band gap 2.26 eV."], "ground_state": {"method": "r²SCAN+rVV10", "program": "dft", "energy_above_hull_meV_per_atom": 0, "magnetic_order": "none"}, "notes_on_the_results": {"notes": ["Without the coupling, the valence edge at Γ has three levels within 106 meV. With it, the second pair of levels there lies 64 meV lower than the first, and the third 180 meV lower. The closest fit to one threefold level has a split-off energy of 125 meV. That doesn't count as a value, since without the coupling another level lies only 59 meV beyond them, and may be among those pairs.", "Without the coupling, the conduction edge isn't a threefold level that lies clear of the other bands, so it gets no split-off energy.", "The remaining notes are on the crystal's structure and ground state.", "The ground state's band edges weren't searched for again with spin–orbit coupling, so its gap with that may be too wide."]}, "run_times": {"this_property": ["r²SCAN single point, 2 runs (36 atoms): 30 s (8 k-points) and 2.3 min (36 k-points) on 4 vCPUs.", "r²SCAN single point with band energies (36 atoms, 8 k-points, bands at 52 k-points): 80 s on 16 vCPUs (AMD EPYC).", "r²SCAN single point with band energies (36 atoms, 8 k-points, bands at 5 k-points): 40 s on 4 vCPUs (Intel Xeon 6975P-C).", "r²SCAN+SOC single point with band energies (36 atoms, 8 k-points, with a search for the band edges over many further k-points): 39 s on 16 vCPUs (AMD EPYC).", "Together these used 46 vCPU-minutes."]}}